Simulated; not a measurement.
{"step": "Mo((CH3)3CNH2)(NH2)* → Mo(NH2)* + (CH3)3CNH2*", "face": "β-Mo₂N(001)", "about": "Part of a network of reactions for the thermal atomic layer deposition of Mo2N on itself. The slab was cut from the crystal at rev-vdW-DF2's lattice (a = 4.244, c = 7.987 Å), and is 10.3 Å thick, with its lowest 67% of atoms held and Mo and N outermost. In rev-vdW-DF2 it had the lowest surface energy of 12 endings with the film's own formula, of 8 low-index faces that aren't polar, each in its smallest cell. In rev-vdW-DF2's tests of this slab with Cl, CO and an adatom, a finer k-mesh than the energies' moved an energy of adsorption by up to 0.03 eV (1.3%), a wider cell (where the site was the same) by 0.01 eV (0.4%), and more held layers by 0.01 eV (0.6%), where the percentages are of those energies' mean size. In rev-vdW-DF2 3.5% of the bulk crystal's phonon modes are imaginary, down to 125i cm⁻¹, so it may distort, though this slab didn't. By that functional's static energies this ending would take up more N wherever the film is stable, so a lone fragment here binds to a face that would probably be partly covered. Vibrations are taken on a rigid slab, so by the reduced mass the stretch of a bond to one of its N, other than H's, can be a quarter or more too low. The film is taken to be this form of the crystal, though it may grow in another, or be amorphous.", "method": "Plane-wave PAW DFT in our DFT code. rev-vdW-DF2 made the structures and vibrations, from starts that learned potentials proposed, and r²SCAN+rVV10, optB88-vdW and RPBE are single points on those structures. optB88-vdW is close kin to rev-vdW-DF2, so their agreement shows little, and RPBE has no dispersion, so it binds large fragments too weakly. A star marks what is adsorbed. Each fragment is alone in its cell on a clean face, where a film that grows is crowded and rough. Energies are electronic, with no zero-point energy unless they say so. The slab is Mo72N36, with its lowest 72 atoms held, in a cell of 1.08 nm² by 30 Å, with a dipole correction. Its k-mesh is 2×2 shifted for structures and 3×3 shifted for energies, which are extrapolated from a Gaussian smearing of 0.2 eV. Each energy had a search for lower electronic states. rev-vdW-DF2's also tested for a magnet, and the other methods have spin only where it found one. Wavenumbers are with the slab held still, so by the reduced mass the stretch of a bond to one of its atoms is too low, by up to about half where that atom is much the lighter. Reactants and products are each at their lowest found, and apart, from runs that aren't among those timed here. Atoms count as bonded within 1.22 times the sum of their covalent radii plus 0.1 Å, and hollows of different stacking aren't told apart.", "search": "The learned potential PET-MAD began 18 scans and 40 guesses with the bonds half made, and refined the lowest, which it also tried at 24 other places. Another learned potential climbed from 32 copies of the lowest tops. DFT tried 2 of the lowest paths, and a lower one may exist. Moves between sites and conformers are taken to be faster than the step. One calculator jumped between all these structures, which is the likely cause of any warning on its trajectory's energy.", "known_errors": ["Against 15 barriers of small molecules on Ru, Rh, Ir and NiAl, derived from measurements (three are those of functionals that match molecular beams, one of them RPBE), the mean absolute error was 0.41 eV (46% of the mean size) in rev-vdW-DF2, 0.50 (55%) in r²SCAN+rVV10, 0.35 (39%) in optB88-vdW and 0.16 (18%) in RPBE. On average rev-vdW-DF2 put the 7 from the gas 0.56 eV (77%) too low, the 5 splittings on the surface 0.29 eV (31%) too low and the 3 recombinations 0.28 eV (22%) too high. In rev-vdW-DF2, 29 differences between them of over 0.2 eV (0.87 on average) were 58% off, and 86% had the right sign. So rev-vdW-DF2 missed our pass mark (0.2 eV and 25%, with differences under 50% off and 85% right in sign). RPBE met it. Trends between faces are barely tested. No measured case had a halogen, a precursor or a large ligand, or was on Mo or a silicide.", "In all 26 whole reactions that were checked against tabulated enthalpies (of metal halides, carbonyls and RuO₄), all four methods put the way from the gaseous precursor to the film too far uphill, by a mean 1.6 to 1.9 eV a molecule (47% to 57% of the mean size). Their spread doesn't show this error, and how it's shared among the steps is unknown.", "A random 162 steps were searched again on PET-MAD alone, about three times as hard and from another seed. In rev-vdW-DF2 its top was over 0.1 eV lower (about 14% of a typical barrier) in 24, and that much higher in 11. Only 10 of the lower ones were converged saddles that lead to the products, and those were at most 0.5 eV lower.", "As a test of the program alone, VASP made r²SCAN+rVV10 single points on the same structures for 1099 steps of smaller fragments without spin. Its barriers differed from our DFT code's by a mean 0.004 eV (0.6% of their mean size), and by at most 0.03."], "outcome": "The top is a saddle that was converged on DFT's forces, with a negative curvature along its mode. DFT relaxations from its two sides gave the structures before and after it. Those could stop at 0.05 eV/Å, so either may be a shelf and no true minimum. The Mo–C distance is already 2.72 Å in the minimum before this saddle, which is past what counts as a bond. DFT also followed that first stretch, and its top lies 0.47 eV lower in rev-vdW-DF2, though that is no converged saddle.", "top_above_the_reactants_eV": {"rev-vdW-DF2": 0.89, "r²SCAN+rVV10": 0.85, "optB88-vdW": 0.94, "RPBE": 1.29, "range": "0.44 eV, 44% of their mean size (0.09 eV without RPBE)"}, "reaction_energy_eV": {"rev-vdW-DF2": 0.04, "r²SCAN+rVV10": -0.07, "optB88-vdW": 0.08, "RPBE": 0.45, "range": "0.52 eV, 325% of their mean size (0.15 eV without RPBE)", "signs": "differ"}, "rates": {"about": "By transition-state theory, at kT/h over the highest in free energy of the top and the two sides, with no tunnelling, diffusion or count of equivalent paths. Where two fragments meet, a constant is per site, and is to be multiplied by both coverages. The adsorbate's atoms vibrate harmonically on a rigid slab, with imaginary modes and those under 50 cm⁻¹ raised to that, which understates the entropy of what is loosely bound.", "°C": [200, 300, 400], "forward": {"rev-vdW-DF2_zero_point_change_to_the_top_eV": -0.07, "rev-vdW-DF2_prefactor_over_the_top_at_300_°C_per_s": "7.2e+12", "log10_rate_constant_per_s": {"rev-vdW-DF2": [4.1, 5.6, 6.8], "r²SCAN+rVV10": [4.6, 6.1, 7.1], "optB88-vdW": [3.5, 5.2, 6.4], "RPBE": [-0.1, 2.2, 3.8], "range": [4.7, 3.9, 3.3], "range_without_RPBE": [1.1, 0.9, 0.7]}}, "backward": {"rev-vdW-DF2_zero_point_change_to_the_top_eV": -0.06, "rev-vdW-DF2_prefactor_over_the_top_at_300_°C_per_s": "1.0e+13", "log10_rate_constant_per_s": {"rev-vdW-DF2": [4.5, 6.0, 7.1], "r²SCAN+rVV10": [3.8, 5.5, 6.7], "optB88-vdW": [4.5, 6.0, 7.1], "RPBE": [4.7, 6.2, 7.3], "range": [0.9, 0.7, 0.6], "range_without_RPBE": [0.7, 0.5, 0.4]}}}, "in_rev-vdW-DF2": {"apart": {"Mo((CH3)3CNH2)(NH2)*": "Mo to 4 Mo; N to 1 Mo", "Mo(NH2)*": "Mo to 5 Mo and 1 N; N to 1 Mo", "(CH3)3CNH2*": "N to 1 Mo"}, "along_the_path": {"before": {"eV_against_the_top_on_the_structures_mesh": -0.47, "parting_Mo1–C11_Å": 2.72, "bonded": "Mo to 5 Mo; N to 1 Mo (×2)"}, "top": {"eV_against_the_top_on_the_structures_mesh": 0.0, "parting_Mo1–C11_Å": 3.45, "bonded": "Mo to 5 Mo; N to 1 Mo"}, "after": {"eV_against_the_top_on_the_structures_mesh": -0.23, "parting_Mo1–C11_Å": 3.75, "bonded": "Mo to 5 Mo; H to 1 Mo; N to 1 Mo"}}, "at_the_top": {"bonds_to_the_slab_Å": {"Mo1–Mo(s)": [2.44, 2.47, 2.6, 2.74, 3.16], "N15–Mo(s)": [2.34]}, "own_bonds_Å": {"C2–C6": 1.53, "C6–C7": 1.54, "C6–C11": 1.53, "C6–N15": 1.5, "Mo1–N18": 2.0}, "bader_charge_e": -0.08, "bader_charges_e": {"Mo1": 0.43, "C2": -0.01, "C6": 0.33, "C7": 0.02, "C11": -0.0, "N15": -1.02, "N18": -1.18}, "work_function_eV": {"clean": 4.15, "with_it": 3.21}, "d_band_centre_of_the_bonded_atoms_when_clean_eV": -0.33, "largest_move_of_a_slab_atom_Å": 0.13, "wavenumbers_cm-1": "120i 57 62 78 94 119 125 129 134 188 203 241 282 321 340 354 372 400 438 464 509 511 564 568 734 864 906 919 930 978 1001 1080 1109 1175 1239 1299 1325 1351 1374 1407 1427 1431 1443 1454 1464 1471 1540 2786 2918 2932 2944 2984 2990 2998 3001 3011 3145 3292 3376 3472", "structure_Å": "Mo1 0.00 0.00 1.14; C2 -1.76 4.42 2.69; H3 -1.02 4.59 1.88; H4 -2.76 4.76 2.38; H5 -1.41 5.06 3.52; C6 -1.77 2.96 3.14; C7 -2.70 2.80 4.35; H8 -3.72 3.12 4.10; H9 -2.74 1.75 4.68; H10 -2.34 3.41 5.19; C11 -0.36 2.50 3.49; H12 -0.35 1.45 3.82; H13 0.31 2.59 2.62; H14 0.05 3.11 4.31; N15 -2.32 2.11 2.02; H16 -2.46 1.15 2.37; H17 -3.26 2.47 1.81; N18 0.93 -0.90 2.67; H19 0.70 -1.82 3.03; H20 1.77 -0.54 3.15; Mo(s) -0.11 0.21 -2.01; Mo(s) -1.62 -1.27 -0.23; Mo(s) 1.39 1.70 -0.25; Mo(s) -1.62 1.77 -0.18; Mo(s) 1.50 -1.33 -0.24"}}, "run_times": ["a search for a fragment's poses with the learned potential PET-MAD (128 atoms): 1,140 s on 16 vCPUs (AMD EPYC).", "a search for a step's saddles with the learned potential PET-MAD (128 atoms): 2,720 s on 16 vCPUs (AMD EPYC).", "rev-vdW-DF2 search for a saddle and its ends in our DFT code, with the learned potential PET-MAD choosing the steps, 3 runs (128 atoms): 796 to 2,142 s each on 16 vCPUs (AMD EPYC, Intel Xeon).", "rev-vdW-DF2 relaxation of a slab in our DFT code (108 atoms): 56 s on 16 vCPUs (AMD EPYC).", "rev-vdW-DF2 single point on a slab in our DFT code, with a search for lower electronic states, 3 runs (108 to 128 atoms): 44 to 733 s each on 16 vCPUs (AMD EPYC, Intel Xeon).", "r²SCAN+rVV10 single point on a slab in our DFT code, with a search for lower electronic states, 2 runs (108 to 128 atoms): 206 to 388 s each on 16 vCPUs (AMD EPYC).", "optB88-vdW single point on a slab in our DFT code, with a search for lower electronic states, 2 runs (108 to 128 atoms): 107 to 148 s each on 16 vCPUs (AMD EPYC, Intel Xeon).", "RPBE single point on a slab in our DFT code, with a search for lower electronic states, 2 runs (108 to 128 atoms): 61 to 277 s each on 16 vCPUs (AMD EPYC, Intel Xeon).", "searches for saddles and their ends with a learned potential, and not DFT (128 atoms): 30 s on one shared H100.", "rev-vdW-DF2 force constants of an adsorbate by finite differences in our DFT code, 4 runs (128 atoms): 841 to 1,126 s each on 16 vCPUs (AMD EPYC)."]}